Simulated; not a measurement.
{"step": "C2H4* → CH2CH* + H*", "covered_by": "C*, 4 in the cell, or 3.9 a nm²", "face": "Ir(111)", "about": "Part of a network of reactions for the thermal atomic layer deposition of Ir on itself. The slab was cut from the crystal at rev-vdW-DF2's lattice (a = 3.859 Å), and is 11.1 Å thick, with its lowest 67% of atoms held. In rev-vdW-DF2's tests of this slab with Cl, CO and an adatom, a finer k-mesh than the energies' moved an energy of adsorption by up to 0.02 eV (1.0%), a wider cell (where the site was the same) by 0.05 eV (2.3%), and more held layers by 0.06 eV (2.9%), where the percentages are of those energies' mean size.", "method": "Plane-wave PAW DFT in our DFT code. rev-vdW-DF2 made the structures and vibrations, from starts that learned potentials proposed, and r²SCAN+rVV10, optB88-vdW and RPBE are single points on those structures. optB88-vdW is close kin to rev-vdW-DF2, so their agreement shows little. RPBE has no dispersion, so it binds large fragments too weakly, to the slab and to each other. A star marks what is adsorbed. Energies are electronic, with no zero-point energy unless they say so. PET-MAD ran with D3 dispersion. The slab is Ir96, with its lowest 64 atoms held, in a cell of 1.03 nm² by 27.5 Å, with a dipole correction. Its k-mesh is 2×2 shifted for structures and 3×3 shifted for energies, which are extrapolated from a Gaussian smearing of 0.2 eV. Each energy had a search for lower electronic states. rev-vdW-DF2's also tested for a magnet, and the other methods have spin only where it found one. In a bond or a structure the slab's atoms are marked (s) and the layer's (l), and z is from the slab's highest atom under the layer alone. Atoms count as bonded within 1.22 times the sum of their covalent radii plus 0.1 Å, and hollows of different stacking aren't told apart. Wavenumbers are with the slab held still, so by the reduced mass the stretch of a bond to one of its atoms is too low, by up to about half where that atom is much the lighter. The layer is held still too, so the stretch of a heavy atom's bond to one of its light atoms can be several times too low. The layer's copies are spectators, and whatever the equation names is added to them. Every structure has that same count, which stay whole on the slab but are arranged anew, and its energy is taken against the layer alone, as its own search arranged it, which needn't be the lowest way. What is added can squeeze the spectators into the rest of a small cell, which can cost more than on a wide face at this coverage. Only a metal atom that is added, bare or in a complex, may bond to spectators, and not if one of its ligands is their like. Any other bond to one counts as another species, and so as another step. Whether such a layer would form, or last at a process's temperature, isn't tested here. Each reactant and product is at its lowest found, in a cell of its own with the whole layer.", "the_layer_alone_in_rev-vdW-DF2": {"copies_by_their_bonds": {"C to 3 Ir": 4}}, "search": "The learned potential PET-MAD began 18 scans and 40 guesses with the bonds half made, tried tops in 64 further arrangements of the spectators, and refined the lowest. DFT tried 3 of its lowest paths, and a lower one may exist. Moves between sites, of the spectators too, are taken to be faster than the step.", "known_errors": ["Against 15 barriers of small molecules on Ru, Rh, Ir and NiAl, derived from measurements (three are those of functionals that match molecular beams, one of them RPBE), the mean absolute error was 0.41 eV (46% of the mean size) in rev-vdW-DF2, 0.50 (55%) in r²SCAN+rVV10, 0.35 (39%) in optB88-vdW and 0.16 (18%) in RPBE. On average rev-vdW-DF2 put the 7 from the gas 0.56 eV (77%) too low, the 5 splittings on the surface 0.29 eV (31%) too low and the 3 recombinations 0.28 eV (22%) too high. In rev-vdW-DF2, 29 differences between them of over 0.2 eV (0.87 on average) were 58% off, and 86% had the right sign. So rev-vdW-DF2 missed our pass mark (0.2 eV and 25%, with differences under 50% off and 85% right in sign). RPBE met it. Trends between faces are barely tested. No measured case had a halogen, a precursor or a large ligand, or was on Mo or a silicide.", "That check is of clean faces. Among spectators only two values were checked, water's binding among O on Ru and CO's barrier to burning among O on Rh (with 0.44 of a layer, against the measured 0.5), and the mean absolute error was 0.18 eV (20% of the mean size) in rev-vdW-DF2, 0.33 (37%) in r²SCAN+rVV10, 0.18 (21%) in optB88-vdW and 0.27 (30%) in RPBE. These are too few for a pass.", "A lower arrangement may exist. A fragment that is no step's reactant has seldom had such a start.", "Of 161 random states and tops on covered faces, a search twice as long from another seed found one lower by over 0.1 eV for 29 (18%), by 1.12 eV at most, and only a higher one for 25. It found one for 1 of the 2 that had none.", "In 14 random cases with no spin in the narrower cells, VASP's r²SCAN+rVV10 gave the saddles' heights over their two ends within 0.008 eV of this program's on average (1.0% of their mean size), and 0.04 eV at worst."], "outcome": "The top is a saddle that was converged on DFT's forces, with a negative curvature along its mode. DFT relaxations from its two sides gave the structures before and after it. Those could stop at 0.05 eV/Å, so either may be a shelf and no true minimum.", "top_above_the_reactants_eV": {"covered": {"rev-vdW-DF2": 0.45, "r²SCAN+rVV10": 0.38, "optB88-vdW": 0.58, "RPBE": 0.56, "range": "0.20 eV, 41% of their mean size (0.20 eV without RPBE)"}, "clean": {"rev-vdW-DF2": 0.28, "r²SCAN+rVV10": 0.2, "optB88-vdW": 0.4, "RPBE": 0.39}}, "top_above_the_free_molecule_eV": {"covered": {"rev-vdW-DF2": -0.7, "r²SCAN+rVV10": -0.97, "optB88-vdW": -0.53, "RPBE": 0.26, "range": "1.23 eV, 200% of their mean size (0.44 eV without RPBE)", "signs": "differ, but only by RPBE's"}, "clean": {"rev-vdW-DF2": -1.11, "r²SCAN+rVV10": -1.4, "optB88-vdW": -0.95, "RPBE": -0.21}}, "top_above_the_products_eV": {"covered": {"rev-vdW-DF2": 0.38, "r²SCAN+rVV10": 0.38, "optB88-vdW": 0.41, "RPBE": 0.35, "range": "0.06 eV, 16% of their mean size (0.03 eV without RPBE)"}, "clean": {"rev-vdW-DF2": 0.45, "r²SCAN+rVV10": 0.45, "optB88-vdW": 0.48, "RPBE": 0.45}}, "reaction_energy_eV": {"covered": {"rev-vdW-DF2": 0.07, "r²SCAN+rVV10": -0.01, "optB88-vdW": 0.18, "RPBE": 0.21, "range": "0.22 eV, 187% of their mean size (0.19 eV without RPBE)", "signs": "too near zero to tell"}, "clean": {"rev-vdW-DF2": -0.17, "r²SCAN+rVV10": -0.25, "optB88-vdW": -0.08, "RPBE": -0.06}}, "rise_of_the_top_from_the_clean_face_eV": {"rev-vdW-DF2": 0.42, "r²SCAN+rVV10": 0.43, "optB88-vdW": 0.42, "RPBE": 0.48, "range": "0.06 eV, 14% of their mean size (0.01 eV without RPBE)", "signs": "agree"}, "rates": {"about": "By transition-state theory, at kT/h over the highest in free energy of the top and the two sides, with no tunnelling, diffusion or count of equivalent paths. Where two fragments meet, a constant is per site, and is to be multiplied by both coverages. The adsorbate's atoms vibrate harmonically on a rigid slab, with imaginary modes and those under 50 cm⁻¹ raised to that, which understates the entropy of what is loosely bound. They leave out the layer's own vibrations and the entropy of its arrangements.", "°C": [200, 300, 400], "forward": {"rev-vdW-DF2_zero_point_change_to_the_top_eV": -0.14, "rev-vdW-DF2_prefactor_over_the_top_at_300_°C_per_s": "4.1e+12", "log10_rate_constant_per_s": {"rev-vdW-DF2": [9.2, 9.9, 10.3], "r²SCAN+rVV10": [10.0, 10.5, 10.9], "optB88-vdW": [7.8, 8.7, 9.3], "RPBE": [8.1, 8.9, 9.5], "range": [2.2, 1.8, 1.6], "range_without_RPBE": [2.2, 1.8, 1.6]}}, "backward": {"rev-vdW-DF2_zero_point_change_to_the_top_eV": -0.01, "rev-vdW-DF2_prefactor_over_the_top_at_300_°C_per_s": "6.9e+12", "log10_rate_constant_per_s": {"rev-vdW-DF2": [8.9, 9.6, 10.1], "r²SCAN+rVV10": [8.9, 9.6, 10.1], "optB88-vdW": [8.6, 9.4, 9.9], "RPBE": [9.2, 9.9, 10.3], "range": [0.6, 0.5, 0.4], "range_without_RPBE": [0.3, 0.2, 0.2]}}, "from_the_gas": {"about": "Of an ideal gas that is trapped at every collision, and then either leaves or takes this step, on 15 sites a nm². It assumes a free way to where the path begins, which may be a ready hole in the layer, so the real chance may be orders of magnitude lower.", "collisions_per_site_and_s_at_10_Pa": [15000.0, 14000.0, 13000.0], "log10_chance_per_collision_if_the_way_in_is_free": {"rev-vdW-DF2": [0.0, 0.0, 0.0], "r²SCAN+rVV10": [0.0, 0.0, 0.0], "optB88-vdW": [0.0, -0.1, -0.2], "RPBE": [-6.6, -6.2, -5.8], "range": [6.6, 6.2, 5.8], "range_without_RPBE": [0.0, 0.1, 0.2]}}}, "in_rev-vdW-DF2": {"apart": {"C2H4*": "C to 1 Ir (×2)", "CH2CH*": "C to 2 Ir; C to 1 Ir", "H*": "H to 1 Ir"}, "along_the_path": {"before": {"eV_against_the_top_on_the_structures_mesh": -0.39, "parting_C4–H6_Å": 1.1, "bonded": "C to 1 Ir (×2)"}, "top": {"eV_against_the_top_on_the_structures_mesh": 0.0, "parting_C4–H6_Å": 1.51, "bonded": "C to 1 Ir; C to 2 Ir; H to 1 Ir"}, "after": {"eV_against_the_top_on_the_structures_mesh": -0.27, "parting_C4–H6_Å": 2.29, "bonded": "C to 1 Ir; C to 2 Ir; H to 1 Ir"}}, "at_the_top": {"bonds_to_the_slab_Å": {"C1–Ir(s)": [2.12], "C4–Ir(s)": [2.1, 2.21], "H6–Ir(s)": [1.65]}, "own_bonds_Å": {"C1–H2": 1.1, "C1–H3": 1.1, "C1–C4": 1.48, "C4–H5": 1.1}, "bader_charge_e": -0.11, "bader_charges_e": {"C1": -0.09, "H2": 0.04, "H3": 0.05, "C4": -0.21, "H5": 0.08, "H6": 0.02}, "work_function_eV": {"the_layer_alone": 5.92, "with_it": 5.38}, "wavenumbers_cm-1": "711i 218 254 334 500 571 603 739 918 962 1036 1056 1131 1391 1971 2952 2960 3022", "to_the_nearest_spectators_Å": ["H3–C(l) 2.88", "H6–C(l) 3.36", "C4–C(l) 3.75"], "structure_Å": "C1 0.00 0.00 2.01; H2 -0.90 -0.32 2.55; H3 0.91 -0.38 2.49; C4 0.07 1.45 1.69; H5 0.30 2.19 2.47; H6 -1.37 1.91 1.73; Ir(s) -0.09 -0.60 -0.02; Ir(s) 1.28 1.75 0.00; Ir(s) -1.38 1.84 0.08; C(l) 2.67 -2.14 1.05; C(l) -4.11 0.08 1.07; C(l) 1.31 4.93 1.04"}}, "doubts": ["The barrier to getting through the layer from the gas has no estimate here, and may be what limits this step.", "Some of these results are doubtful; see the notes after them."], "notes_on_the_results": {"doubts": ["In rev-vdW-DF2 1 of 4 starts of CH2CH* on the clean face didn't stay as they were. The lowest of those became CH2C* + H*, 0.38 eV below the given state, which may be short-lived."]}, "run_times": ["a search for a fragment's layers with the learned potential PET-MAD (116 atoms): 1,825 s on 16 vCPUs (AMD EPYC).", "anneals by molecular dynamics, and relaxations with a learned potential, and not DFT (100 atoms): 67 s on one shared H100.", "relaxations with a learned potential, and not DFT (100 atoms): 1 s on one shared H100.", "rev-vdW-DF2 relaxation of a slab in our DFT code, 5 runs (100 atoms): 61 to 214 s each on 16 vCPUs (AMD EPYC, Intel Xeon).", "rev-vdW-DF2 single point on a slab in our DFT code, with a search for lower electronic states, 3 runs (100 to 106 atoms): 84 to 1,983 s each on 16 vCPUs (AMD EPYC, Intel Xeon).", "a search for a fragment's poses with the learned potential PET-MAD (102 atoms): 135 s on 16 vCPUs (AMD EPYC).", "a search for a step's saddles with the learned potential PET-MAD, 2 runs (102 to 106 atoms): 878 to 1,518 s each on 16 vCPUs (AMD EPYC, Intel Xeon).", "a search for a fragment's poses among spectators with the learned potential PET-MAD (106 atoms): 188 s on 16 vCPUs (Intel Xeon).", "rev-vdW-DF2 search for a saddle and its ends in our DFT code, with the learned potential PET-MAD choosing the steps (106 atoms): 1,105 s on 16 vCPUs (AMD EPYC).", "r²SCAN+rVV10 single point on a slab in our DFT code, with a search for lower electronic states, 2 runs (100 to 106 atoms): 222 to 239 s each on 16 vCPUs (AMD EPYC).", "optB88-vdW single point on a slab in our DFT code, with a search for lower electronic states, 2 runs (100 to 106 atoms): 59 to 202 s each on 16 vCPUs (AMD EPYC, Intel Xeon).", "RPBE single point on a slab in our DFT code, with a search for lower electronic states, 2 runs (100 to 106 atoms): 48 to 67 s each on 16 vCPUs (AMD EPYC).", "rev-vdW-DF2 force constants of an adsorbate by finite differences in our DFT code (106 atoms): 1,154 s on 16 vCPUs (Intel Xeon)."]}